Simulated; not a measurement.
{"formula": "C26H24CuF2N4O8", "space_group": "P-1", "property": "electric field gradients and quadrupole couplings", "method": {"name": "r²SCAN+rVV10", "program": "dft", "known_error": "In our tests on 74 crystals, none a known magnet or with a U, 83 quadrupole couplings lay typically 10% from the measured ones, but small ones can be far off, and in four salts with nearly degenerate d orbitals Fe's Mössbauer splittings were mostly 1.6 to 3 times too large."}, "notes": ["The gradients are for atoms at rest. Vzz is the tensor's principal value of largest size. A coupling is the size of eQVzz/h, for the isotope's tabulated quadrupole moment Q (Stone, IAEA, INDC(NDS)-0833, 2021). A site's number counts its element's sites in the structure's order.", "The gradients are those of the magnetic state, whose order, uneven filling of the orbitals or slight distortion can give a site a gradient or an asymmetry that the structure's symmetry forbids. Where it makes a site's atoms differ, the largest is given. An NQR line leaves out the hyperfine field of that order, which would split it.", "Our tests had no ²H, and no ¹⁴N in a molecule. Where water or a CH₃, NH₃ or NH₄ group turns, a measured coupling is an average, and can be far smaller.", "The remaining notes are on the crystal's structure and ground state.", "r²SCAN binds monovalent Cu in oxides too weakly against divalent Cu and the metal, by about 0.1 eV for each Cu atom in our test against measurement. So it makes Cu₂O unstable against CuO and Cu, though the real one is stable.", "Without a U, the gap in r²SCAN+rVV10 of a compound with moments on an open d shell can be several times too narrow.", "r²SCAN+rVV10 can choose the wrong magnetic order, or give one to a crystal that really has none."], "caution": "Some of these results are doubtful; see the notes after them.", "values": {"sites": {"N1": {"Vzz_1e21_V_per_m2": -5.79, "asymmetry": 0.23, "isotope": "14N", "quadrupole_coupling_size_MHz": 2.86, "highest_NQR_line_MHz": 2.31}, "N2": {"Vzz_1e21_V_per_m2": -5.86, "asymmetry": 0.38, "isotope": "14N", "quadrupole_coupling_size_MHz": 2.9, "highest_NQR_line_MHz": 2.45}, "H1": {"Vzz_1e21_V_per_m2": 2.85, "asymmetry": 0.06, "isotope": "2H", "quadrupole_coupling_size_MHz": 0.197, "highest_NQR_line_MHz": 0.151}, "H2": {"Vzz_1e21_V_per_m2": 2.84, "asymmetry": 0.19, "isotope": "2H", "quadrupole_coupling_size_MHz": 0.196, "highest_NQR_line_MHz": 0.157}, "H3": {"Vzz_1e21_V_per_m2": 2.76, "asymmetry": 0.09, "isotope": "2H", "quadrupole_coupling_size_MHz": 0.191, "highest_NQR_line_MHz": 0.148}, "H4": {"Vzz_1e21_V_per_m2": 2.82, "asymmetry": 0.04, "isotope": "2H", "quadrupole_coupling_size_MHz": 0.195, "highest_NQR_line_MHz": 0.148}, "H5": {"Vzz_1e21_V_per_m2": 2.78, "asymmetry": 0.06, "isotope": "2H", "quadrupole_coupling_size_MHz": 0.192, "highest_NQR_line_MHz": 0.147}, "H6": {"Vzz_1e21_V_per_m2": 3.34, "asymmetry": 0.17, "isotope": "2H", "quadrupole_coupling_size_MHz": 0.231, "highest_NQR_line_MHz": 0.183}, "H7": {"Vzz_1e21_V_per_m2": 3.37, "asymmetry": 0.13, "isotope": "2H", "quadrupole_coupling_size_MHz": 0.233, "highest_NQR_line_MHz": 0.182}, "H8": {"Vzz_1e21_V_per_m2": 3.5, "asymmetry": 0.13, "isotope": "2H", "quadrupole_coupling_size_MHz": 0.242, "highest_NQR_line_MHz": 0.189}, "H9": {"Vzz_1e21_V_per_m2": 2.79, "asymmetry": 0.06, "isotope": "2H", "quadrupole_coupling_size_MHz": 0.193, "highest_NQR_line_MHz": 0.148}, "H10": {"Vzz_1e21_V_per_m2": 2.86, "asymmetry": 0.07, "isotope": "2H", "quadrupole_coupling_size_MHz": 0.198, "highest_NQR_line_MHz": 0.152}, "H11": {"Vzz_1e21_V_per_m2": 2.89, "asymmetry": 0.06, "isotope": "2H", "quadrupole_coupling_size_MHz": 0.2, "highest_NQR_line_MHz": 0.153}, "H12": {"Vzz_1e21_V_per_m2": 2.79, "asymmetry": 0.06, "isotope": "2H", "quadrupole_coupling_size_MHz": 0.193, "highest_NQR_line_MHz": 0.147}, "Cu": {"Vzz_1e21_V_per_m2": -10.5, "asymmetry": 0.17, "Vzz_axis": "at 83° to its shortest bond (to O)", "isotope": "63Cu", "quadrupole_coupling_size_MHz": 55.8, "highest_NQR_line_MHz": 28.1}, "C1": {"Vzz_1e21_V_per_m2": 3.36, "asymmetry": 0.35}, "C2": {"Vzz_1e21_V_per_m2": 3.48, "asymmetry": 0.24}, "C3": {"Vzz_1e21_V_per_m2": 2.9, "asymmetry": 0.88}, "C4": {"Vzz_1e21_V_per_m2": 3.09, "asymmetry": 0.05}, "C5": {"Vzz_1e21_V_per_m2": 3.42, "asymmetry": 0.15}, "C6": {"Vzz_1e21_V_per_m2": 3.24, "asymmetry": 0.96}, "C7": {"Vzz_1e21_V_per_m2": 3.62, "asymmetry": 0.38}, "C8": {"Vzz_1e21_V_per_m2": 3.38, "asymmetry": 0.13}, "C9": {"Vzz_1e21_V_per_m2": 1.6, "asymmetry": 0.72}, "C10": {"Vzz_1e21_V_per_m2": 2.73, "asymmetry": 0.09}, "C11": {"Vzz_1e21_V_per_m2": -4.34, "asymmetry": 0.85}, "C12": {"Vzz_1e21_V_per_m2": 2.36, "asymmetry": 0.27}, "C13": {"Vzz_1e21_V_per_m2": 3.16, "asymmetry": 0.26}, "O1": {"Vzz_1e21_V_per_m2": -14.0, "asymmetry": 0.41, "isotope": "17O", "quadrupole_coupling_size_MHz": 8.66, "highest_NQR_line_MHz": 2.52}, "O2": {"Vzz_1e21_V_per_m2": 10.3, "asymmetry": 0.83, "isotope": "17O", "quadrupole_coupling_size_MHz": 6.35, "highest_NQR_line_MHz": 1.73}, "O3": {"Vzz_1e21_V_per_m2": -12.7, "asymmetry": 0.85, "isotope": "17O", "quadrupole_coupling_size_MHz": 7.87, "highest_NQR_line_MHz": 2.13}, "O4": {"Vzz_1e21_V_per_m2": -12.8, "asymmetry": 0.5, "isotope": "17O", "quadrupole_coupling_size_MHz": 7.94, "highest_NQR_line_MHz": 2.28}, "F": {"Vzz_1e21_V_per_m2": 27.5, "asymmetry": 0.19}}}, "structure": {"cell": {"a": 7.258, "b": 7.647, "c": 12.288, "alpha": 74.01, "beta": 73.79, "gamma": 80.03}, "sites": [["N", "2i", 0.0047, 0.2429, 0.8762], ["N", "2i", 0.0738, 0.0912, 0.3423], ["H", "2i", 0.0826, 0.6103, -0.0021], ["H", "2i", 0.0735, -0.0304, 0.4043], ["H", "2i", 0.0855, 0.3086, 0.1347], ["H", "2i", 0.086, 0.4146, 0.5862], ["H", "2i", 0.093, 0.1214, 0.7372], ["H", "2i", 0.127, 0.0882, 0.2572], ["H", "2i", 0.3126, 0.9398, 0.0612], ["H", "2i", 0.3603, 0.1215, 0.0717], ["H", "2i", 0.353, 0.5794, 0.44], ["H", "2i", 0.4008, 0.7319, 0.2297], ["H", "2i", 0.452, 0.2437, 0.5014], ["H", "2i", 0.4689, 0.4509, 0.918], ["Cu", "1a", 0, 0, 0], ["C", "2i", 0.0005, 0.5789, 0.7125], ["C", "2i", 0.0025, 0.244, 0.3786], ["C", "2i", 0.0442, 0.5992, 0.0907], ["C", "2i", 0.0473, 0.43, 0.1685], ["C", "2i", 0.0516, 0.4151, 0.6777], ["C", "2i", 0.0527, 0.2509, 0.7613], ["C", "2i", 0.3364, 0.8053, 0.8848], ["C", "2i", 0.418, 0.5011, 0.375], ["C", "2i", 0.4279, 0.7029, 0.7926], ["C", "2i", 0.4425, 0.5864, 0.2569], ["C", "2i", 0.4501, 0.783, 0.6743], ["C", "2i", 0.4709, 0.3144, 0.4103], ["C", "2i", 0.484, 0.5158, 0.8261], ["O", "2i", 0.0602, 0.7545, 0.5168], ["O", "2i", 0.1715, 0.8906, 0.8789], ["O", "2i", 0.255, 0.0437, 0.0962], ["O", "2i", 0.4172, 0.7928, 0.9646], ["F", "2i", 0.3983, 0.964, 0.6402]], "relaxed_in": "r²SCAN+rVV10", "starting_structure": "a measured one from the Crystallography Open Database"}, "ground_state": {"method": "r²SCAN+rVV10", "program": "dft", "energy_above_hull_meV_per_atom": 223, "magnetic_order": "ferromagnetic", "kind_of_order_is_decided_in_this_method": false}, "notes_on_the_results": {"notes": ["By Löwdin's projections, Cu's d orbitals hold 9.31 electrons, and dxy + dx²−y² − (dxz + dyz)/2 − dz² is −0.58, with z along the axis of Vzz. These counts move charge from anions to cations, so they compare only between sites with like neighbours, and to about 0.03 electron. A positive imbalance makes Vzz more positive, but uneven p orbitals, which aren't counted, often outweigh it.", "Where the asymmetry is near 1, Vzz's sign and axis say little.", "The remaining notes are on the crystal's structure and ground state.", "The magnetic order is undecided, since the lowest states are too close to rank with confidence. The spins lie 7.3 Å or more apart and hardly couple, so they would be paramagnetic at all but the lowest temperatures."]}, "run_times": {"this_property": ["r²SCAN+rVV10 single point with electric field gradients (65 atoms, 72 k-points, spin-polarised): 2.1 min on 16 vCPUs (Intel Xeon).", "r²SCAN+rVV10 single point (65 atoms, 72 k-points, spin-polarised): 4.2 min on 16 vCPUs (Intel Xeon).", "Together these used 1.7 vCPU-hours."]}}